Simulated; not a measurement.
{"material": "amorphous Ge₃₈S₄₇Te₁₅", "family": "infrared chalcogenide glasses", "design": {"base": "S", "second": "Te", "second_percent": 15, "third": "Ge", "third_percent": 38, "fourth": null, "fourth_percent": 0}, "nominal_atomic_percent": {"Ge": 38.0, "S": 47.0, "Te": 15.0}, "method": "One cell of this glass, which learned potentials quenched from the melt and DFT then relaxed. One cell's values scatter about the glass's. The melts were cooled under a load, which was chosen to bring six trial glasses near their measured densities. So fast a quench leaves more disorder than a real glass has, and the composition may really crystallise or unmix. VASP then calculated the cells in r²SCAN+rVV10 at one k-point, without spin. A cell counts as relaxed if no force is over 0.15 eV/Å. A learned potential proposes how the ions follow a strain or a field, and directions in which it slides are pinned. That can leave one cell's modulus a fifth too high. The moduli are Voigt's averages, an upper bound. Neighbours are counted within 0.4 Å of the sum of their covalent radii but not across four-membered rings, and their means are over the atoms. The mean bond length averages each kind of bond's median. The formation energy is from the elements' crystals and molecules, whose runs had their own cutoff and k-meshes, with no correction. The electrons' responses are plain r²SCAN's. The spectrum is of independent electrons on a finer mesh, with the empty bands raised by HSE06's shift. Tauc's line is fitted where α is 100,000 to 400,000 per cm. The index is at 1550 nm, from that spectrum alone. The index leaves out the defects' absorption, below the Tauc gap or under 0.25 eV in r²SCAN. A nearly gapless cell's index can be a fifth from the others'.", "check_against_measurements": {"summary": "Against measurements on chalcogenide films and glasses, this method's mean error, and its root-mean-square error in a change, were: density 3% low and 4% (32 cases, and 1 with no value); Young's modulus 14% low and 20% (32 cases); index 7% high and 11% (18 cases); dielectric constant κ 4% high and 24% (8 cases, and 2 with no value); Tauc gap 22% low and 29% (27 cases). Over amorphous materials of all sorts, they were 1% high and 2% for 50 bond lengths, and 1% high and 13% for 53 coordination numbers. Between like materials the Tauc gap did no better than predicting no change. There were too few cases to judge dielectric constant κ. No formation energy or thermal conductivity was compared.", "properties": {"density": {"bar": "met", "least_change_taken_as_resolved": "10%"}, "Young's modulus": {"bar": "missed, with an error in a change of 20%, against a bar of 13% and 44% for predicting no change", "least_change_taken_as_resolved": "22%"}, "refractive index": {"bar": "missed, with an error in a change of 11%, against a bar of 3.5% and 22% for predicting no change", "least_change_taken_as_resolved": "13%"}, "mean bond length": {"bar": "missed, with an error in a change of 2.7% among films, against a bar of 2% and 22% for predicting no change", "least_change_taken_as_resolved": "4%"}, "mean coordination number": {"bar": "missed, with an error in a change of 13% (15% among films), against a bar of 10% and 69% for predicting no change", "least_change_taken_as_resolved": "17%"}}, "failed": {"Tauc gap, between like materials": "an error in a change of 29%, against a bar of 9% and 24% for predicting no change"}}, "atoms_in_the_cell": {"Ge": 38, "S": 47, "Te": 15}, "density_g_per_cm3": 3.718, "youngs_modulus_gpa": 23.788, "mean_coordination": 2.74, "mean_bond_length_angstrom": 2.352, "formation_energy_ev_per_atom": -0.185, "static_dielectric_constant": 11.654, "refractive_index": 2.759, "tauc_gap_ev": 1.15, "bulk_modulus_gpa": 17.896, "shear_modulus_gpa": 9.303, "electronic_dielectric_constant": 7.181, "hse06_gap_between_levels_at_gamma_ev": 1.182, "failures": [], "structure_from_the_learned_potential": {"cubic_cell_side_angstrom": 14.001, "positions_angstrom": {"Ge": [[0.363, 9.275, 5.869], [7.43, 9.503, 5.647], [2.046, 4.353, 4.797], [8.386, 10.677, 10.913], [13.714, 6.092, 6.769], [7.757, 4.841, 7.39], [2.669, 10.248, 3.579], [3.727, 13.755, 0.317], [7.982, 8.869, 7.96], [1.428, 4.832, 8.869], [11.713, 11.301, 11.428], [1.254, 1.415, 7.974], [1.024, 7.528, 2.278], [5.929, 8.191, 2.717], [3.232, 2.886, 13.446], [1.174, 11.921, 8.339], [9.976, 0.509, 2.86], [6.28, 12.775, 3.177], [8.566, 5.657, 13.812], [12.205, 13.776, 8.769], [12.128, 12.629, 0.904], [4.702, 2.227, 2.844], [5.374, 6.68, 13.764], [11.794, 5.186, 13.259], [13.014, 9.723, 2.827], [9.602, 3.428, 11.417], [9.425, 11.057, 3.058], [12.236, 3.117, 5.744], [5.472, 12.582, 11.074], [6.846, 2.015, 9.902], [0.587, 9.263, 10.16], [3.922, 6.647, 11.202], [5.951, 9.05, 9.357], [0.036, 6.811, 12.266], [6.16, 4.3, 2.29], [6.235, 5.381, 5.502], [9.471, 1.935, 7.934], [13.96, 1.793, 1.114]], "S": [[7.609, 5.263, 3.738], [13.916, 5.374, 13.98], [7.735, 0.666, 8.392], [10.508, 3.268, 9.398], [13.156, 12.274, 7.466], [6.893, 9.075, 11.364], [4.453, 7.345, 9.183], [13.254, 4.746, 8.518], [10.277, 12.736, 4.241], [8.882, 5.532, 11.601], [10.303, 13.877, 0.689], [13.157, 11.992, 13.034], [6.491, 4.097, 9.119], [9.298, 9.243, 4.389], [13.094, 10.763, 4.773], [10.943, 0.522, 7.071], [1.277, 11.51, 10.48], [12.887, 8.114, 7.075], [7.467, 3.87, 0.489], [8.974, 3.315, 6.267], [7.659, 12.709, 11.43], [10.915, 13.219, 10.48], [10.491, 6.098, 0.818], [9.102, 10.607, 8.787], [0.971, 9.962, 1.763], [2.554, 13.611, 7.819], [5.302, 5.148, 12.135], [11.255, 3.06, 12.888], [1.831, 5.616, 11.02], [13.068, 5.206, 4.888], [1.985, 10.231, 7.078], [11.235, 10.539, 1.604], [0.649, 8.83, 12.569], [4.699, 6.115, 1.821], [1.984, 6.1, 7.129], [3.807, 8.043, 12.927], [12.322, 9.76, 10.006], [12.034, 6.436, 11.41], [7.406, 7.543, 0.1], [4.093, 9.383, 2.007], [12.711, 7.596, 2.732], [8.04, 1.945, 11.807], [1.702, 8.001, 4.575], [9.938, 10.409, 12.478], [5.068, 1.551, 0.252], [2.581, 2.959, 8.98], [13.672, 1.264, 9.542]], "Te": [[3.66, 13.166, 2.863], [5.263, 7.854, 5.485], [11.347, 2.698, 3.157], [4.851, 11.328, 8.885], [6.233, 11.808, 5.604], [7.451, 1.109, 3.371], [0.81, 1.935, 5.457], [4.591, 0.991, 10.576], [2.155, 3.212, 2.099], [4.456, 11.532, 13.233], [13.893, 13.501, 2.552], [4.546, 3.389, 5.581], [7.433, 11.277, 1.398], [1.628, 0.658, 13.09], [9.435, 6.724, 8.044]]}}, "structure_relaxed_by_dft": {"cubic_cell_side_angstrom": 14.028, "positions_angstrom": {"Ge": [[0.354, 9.289, 5.833], [7.425, 9.635, 5.671], [1.805, 4.432, 4.6], [8.464, 10.669, 10.963], [13.861, 6.13, 6.768], [7.856, 4.86, 7.446], [2.665, 10.341, 3.529], [3.582, 13.939, 0.228], [7.99, 8.881, 7.965], [1.501, 4.803, 8.834], [11.833, 11.229, 11.414], [1.253, 1.393, 7.988], [1.032, 7.564, 2.259], [5.846, 8.104, 2.792], [2.96, 3.059, 13.833], [1.251, 11.929, 8.312], [9.561, 0.706, 2.27], [6.027, 12.835, 3.154], [8.611, 5.611, 13.889], [12.302, 13.763, 8.823], [12.217, 12.551, 0.725], [4.823, 2.325, 3.159], [5.376, 6.527, 13.89], [11.83, 5.213, 13.253], [12.994, 9.77, 2.794], [9.603, 3.432, 11.457], [9.395, 11.339, 3.011], [12.416, 3.087, 5.632], [5.541, 12.595, 11.132], [6.91, 1.972, 9.889], [0.652, 9.229, 10.11], [3.955, 6.579, 11.316], [6.0, 9.03, 9.438], [0.112, 6.741, 12.236], [6.35, 4.242, 2.477], [6.345, 5.458, 5.593], [9.611, 1.951, 7.965], [13.245, 1.858, 1.241]], "S": [[7.729, 5.426, 3.824], [13.955, 5.376, 13.996], [7.924, 0.625, 8.453], [10.598, 3.289, 9.466], [13.233, 12.263, 7.489], [6.94, 9.093, 11.449], [4.497, 7.319, 9.299], [13.352, 4.705, 8.45], [10.195, 13.131, 3.953], [8.883, 5.541, 11.661], [10.636, 13.931, 0.216], [13.343, 11.733, 12.997], [6.582, 4.079, 9.157], [9.219, 9.454, 4.317], [13.125, 10.807, 4.753], [11.117, 0.569, 7.092], [1.371, 11.472, 10.447], [12.887, 8.099, 7.006], [7.577, 3.79, 0.618], [9.046, 3.325, 6.296], [7.736, 12.702, 11.501], [10.997, 13.164, 10.514], [10.551, 6.187, 0.772], [9.127, 10.613, 8.819], [0.951, 10.006, 1.745], [2.61, 13.621, 7.772], [5.297, 5.027, 12.232], [11.234, 3.081, 12.961], [1.886, 5.523, 11.033], [13.321, 5.205, 4.827], [2.001, 10.209, 7.05], [11.197, 10.557, 1.585], [0.739, 8.766, 12.513], [4.698, 5.891, 1.9], [2.066, 6.204, 7.205], [3.838, 7.943, 13.067], [12.393, 9.723, 9.935], [12.128, 6.389, 11.36], [7.387, 7.449, 0.201], [4.099, 9.352, 2.006], [12.744, 7.629, 2.713], [8.025, 1.969, 11.851], [1.708, 8.009, 4.588], [10.05, 10.332, 12.479], [4.893, 1.717, 0.287], [2.649, 2.926, 8.97], [13.786, 1.162, 9.662]], "Te": [[3.365, 13.173, 2.757], [5.313, 7.88, 5.575], [11.387, 2.76, 3.1], [4.933, 11.325, 8.933], [6.165, 11.877, 5.615], [6.934, 1.026, 4.15], [0.939, 1.873, 5.404], [4.653, 0.957, 10.588], [1.527, 2.968, 2.283], [4.479, 11.678, 13.318], [13.864, 13.521, 2.434], [4.597, 3.585, 5.653], [7.466, 11.633, 1.282], [1.58, 0.845, 12.972], [9.492, 6.762, 8.173]]}}, "run_times": ["melt and quench on a learned NEP in LAMMPS, and an anneal on PET-MAD-S 1.6, 6 runs (100 atoms): 1,312 to 3,011 s each on 4 vCPUs (AMD EPYC).", "r²SCAN+rVV10 relaxation in VASP, 6 runs (100 atoms): 538 to 2,354 s each on 16 vCPUs (AMD EPYC, Intel Xeon).", "r²SCAN response to a field in VASP, 4 runs (100 atoms): 1,046 to 4,602 s each on 16 vCPUs (AMD EPYC, Intel Xeon).", "r²SCAN+rVV10 force constants in VASP, 4 runs (100 atoms): 538 to 747 s each on 16 vCPUs (AMD EPYC, Intel Xeon).", "r²SCAN+rVV10 elastic constants in VASP, 5 runs (100 atoms): 766 to 1,937 s each on 16 vCPUs (AMD EPYC).", "HSE06 levels in VASP, 4 runs (100 atoms): 136 to 214 s each on 16 vCPUs (AMD EPYC, Intel Xeon).", "r²SCAN optical spectrum in VASP, 4 runs (100 atoms): 323 to 798 s each on 16 vCPUs (AMD EPYC, Intel Xeon).", "r²SCAN+rVV10 elastic constants in VASP, with no result: 985 s on 16 vCPUs (AMD EPYC)."]}